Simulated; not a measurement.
{"formula": "Ba3Rh2MoO9", "space_group": "P6_3/mmc", "property": "relaxed structure and formation energy", "method": {"name": "r²SCAN", "program": "dft", "known_error": "On oxides and halides in our tests, it missed measured formation enthalpies by 0.07 eV per atom and volumes by 1% on average. Its competing phases and elements may have used one too. Put on one zero, their energies agreed within 0.13 meV per atom in nine of ten, but about one magnetic run in fifty ended in another state."}, "notes": ["A learned potential took the relaxation's first steps, and DFT finished it. No distortion of lower symmetry was looked for, except any that an order of spins or orbitals brings, so the crystal may be unstable against one.", "The hull is built from a list of measured and predicted phases of these elements, in the same method. Most of those were relaxed by a learned potential and then loosely by DFT, which in a few left the potential's cell as it was.", "In our tests the cohesive energies of 22 transition metals missed by 0.4 eV per atom on average, and a compound carries its elements' errors in proportion.", "A label such as Ba1 counts that element's sites, in the structure's order.", "The formation energy is relative to bcc Ba, fcc Rh, bcc Mo and O₂ molecules.", "Our list of phases has no other structure of this formula, so none was compared.", "In our tests on compounds of Rh, Ir, Pd, Pt or Au with oxygen or a halogen, the gap in r²SCAN was typically 30 to 50% narrower than HSE06's, which may itself be too wide."], "values": {"formation_energy_eV_per_atom": -2.285, "energy_above_hull_meV_per_atom": 0, "cohesive_energy_eV_per_atom": 5.5, "band_gap_eV": 1.46, "gap_is_direct": true, "least_direct_gap_eV": 1.46, "density_g_per_cm3": 7.03, "volume_Å3_per_atom": 13.51, "magnetic_order": "none", "dimensions_of_bonding": 3, "is_polar": false, "nearest_neighbours_Å": {"Mo–O": 1.92, "Rh–O": 2.02, "Ba–O": 2.83}, "neighbours": {"Ba1": "12 O (6 at 2.86 and 6 at 2.94 Å) [BaO₁₂ anticuboctahedron]", "Ba2": "12 O (3 at 2.83, 6 at 2.88 and 3 at 3.03 Å) [BaO₁₂ cuboctahedron]", "Rh": "6 O (3 at 2.02 and 3 at 2.06 Å) [RhO₆ octahedron, angles 80 to 93°]", "Mo": "6 O at 1.92 Å [MoO₆ octahedron]", "O1": "2 Rh at 2.02 Å (84° apart) and 4 Ba (2 at 2.83 and 2 at 2.86 Å)", "O2": "1 Mo at 1.92 Å, 1 Rh at 2.06 Å (Mo–O–Rh 178°) and 4 Ba (2 at 2.88, 1 at 2.94 and 1 at 3.03 Å)"}, "shortest_distances_of_other_pairs_Å": {"Rh–Rh": 2.69, "Ba–Rh": 3.41, "Ba–Mo": 3.58, "Ba–Ba": 3.96, "Rh–Mo": 3.99}, "lowest_mixture_of_other_formulas": [{"formula": "Ba9Rh8O24", "space_group": "R-3c", "share_of_atoms": 0.547, "formation_energy_eV_per_atom": -1.952, "structure_is_from": "the Materials Project"}, {"formula": "BaMoO4", "space_group": "I4_1/a", "share_of_atoms": 0.32, "formation_energy_eV_per_atom": -2.761, "structure_is_from": "the Materials Project"}, {"formula": "Ba2MoO5", "space_group": "Pna2_1", "share_of_atoms": 0.107, "formation_energy_eV_per_atom": -2.823, "structure_is_by_analogy": true}, {"formula": "Rh", "share_of_atoms": 0.027}], "energy_above_that_mixture_meV_per_atom": -33}, "structure": {"cell": {"a": 5.721, "c": 14.302}, "sites": [["Ba", "2b", 0, 0, 0.25], ["Ba", "4f", "1/3", "2/3", 0.0971], ["Rh", "4f", "1/3", "2/3", 0.6561], ["Mo", "2a", 0, 0, 0], ["O", "6h", 0.515, 0.03, 0.25], ["O", "12k", 0.1592, 0.3184, 0.5768]], "relaxed_in": "r²SCAN", "before_relaxation": {"source": "a guess, made by putting other elements into another crystal's structure, and relaxing or resizing it with learned potentials", "space_group": "P6_3/mmc", "cell": {"a": 5.729, "c": 14.27}, "sites": [["Ba", "2b", 0, 0, 0.25], ["Ba", "4f", "1/3", "2/3", 0.0967], ["Rh", "4f", "1/3", "2/3", 0.656], ["Mo", "2a", 0, 0, 0], ["O", "6h", 0.515, 0.03, 0.25], ["O", "12k", 0.1588, 0.3176, 0.5767]]}}, "notes_on_the_results": {"notes": ["Through its 12 O, Ba1 shares faces with 6 Ba, 6 Rh and 2 Mo, and corners with 12 Ba. Through its 12 O, Ba2 shares faces with 7 Ba, 4 Rh and 3 Mo, and corners with 9 Ba and 3 Rh. Through its 6 O, Rh shares faces with 7 Ba and 1 Rh, and corners with 3 Ba and 3 Mo. Through its 6 O, Mo shares faces with 8 Ba, and corners with 6 Rh.", "The relaxed crystal is itself among the listed phases, one built by analogy with a form of Ba₃Cr₂MoO₉.", "No moments survive from a start with parallel spins.", "The band gap is direct, at M."]}, "run_times": {"relaxation_and_ground_state": ["The learned potential PET-MAD, first guess at the structure, which DFT may not use (30 atoms): 17 s on 4 vCPUs (AMD EPYC).", "r²SCAN single point, 2 runs (30 atoms): 25 s (32 k-points, spin-polarised) and 26 s (147 k-points) on 4 vCPUs (AMD EPYC).", "r²SCAN relaxation (30 atoms, 32 k-points, 5 steps): 12 s on 16 vCPUs (AMD EPYC).", "r²SCAN single point with band energies, 2 runs (30 atoms, 32 k-points): 17 s (bands at 27 k-points) and 19 s (bands at 42 k-points) on 16 vCPUs (AMD EPYC).", "Together these used 17 vCPU-minutes."]}}